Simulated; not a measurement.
{"formula": "K2Ti6O13", "space_group": "C2/m", "property": "the band gap as a Kohn–Sham gap plus an explicit derivative discontinuity", "method": {"name": "the GLLB-SC potential, starting from the crystal as relaxed in r²SCAN", "program": "GPAW 26.7.0", "run_in": "GLLB-SC", "in_general": "Kuisma and colleagues' potential (2010) models exact exchange, and jumps when an electron is added. It runs self-consistently on the ground state's structure, in any antiferromagnetic order, without spin–orbit coupling. Against measured gaps (Tran and Blaha's list, 2017), at measured cells, ours err by 0.35 eV without bias for 29 common s–p semiconductors. They average 0.8 eV too high for 19 wide-gap insulators, and 0.9 too low for four copper(I) compounds. GPAW gives the levels and the discontinuity, and our own scripts find the band edges. Any check in JDFTx uses pseudopotentials from an atomic solver of our own, since it can't read GPAW's files."}, "structure": {"cell": {"a": 15.625, "b": 3.787, "c": 9.138, "beta": 99.81}, "sites": [["K", "4i", 0.4545, 0, 0.2448], ["Ti", "4i", 0.1146, 0, 0.0965], ["Ti", "4i", 0.1709, 0, 0.4376], ["Ti", "4i", 0.2319, 0, 0.7761], ["O", "2a", 0, 0, 0], ["O", "4i", 0.0779, 0, 0.2908], ["O", "4i", 0.1346, 0, 0.6159], ["O", "4i", 0.1669, 0, 0.9157], ["O", "4i", 0.2392, 0, 0.2406], ["O", "4i", 0.2965, 0, 0.5716], ["O", "4i", 0.3581, 0, 0.887]], "relaxed_in": "r²SCAN", "starting_structure": "a measured one from the Crystallography Open Database"}, "values": {"band_gap_in_GLLB-SC_in_eV": 5.08, "excess_of_the_least_direct_gap_over_the_band_gap_in_GLLB-SC_in_eV": 0.07}, "notes_on_the_results": {"notes": ["Band gap in GLLB-SC, by GPAW, on the structure that r²SCAN gave: 5.08 eV, indirect, from the zone-boundary point k = (0.5, 0.5, −0.5) to Γ. The least direct gap is 5.15 eV, at the zone-boundary point k = (0.5, 0.5, −0.5). Here k is in the reciprocal axes of the conventional cell.", "The Kohn–Sham levels lie 4.08 eV apart, and the derivative discontinuity raises the empty ones by 1.00 eV.", "Band gap in r²SCAN itself, by our DFT code in the ground state: 3.29 eV, indirect, from the zone-boundary point k = (0.5, 0.5, −0.5) to Γ."]}, "run_times": {"this_calculation": ["GPAW, GLLB-SC ground state and band-edge search (21 atoms, 36 k-points): 19 min on 16 vCPUs (Intel Xeon)."]}}